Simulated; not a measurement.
{"formula": "In5P3S3", "space_group": "Pmm2", "property": "electric field gradients and quadrupole couplings", "method": {"name": "r²SCAN+rVV10", "program": "dft", "known_error": "In our tests on 74 crystals, 83 quadrupole couplings of various elements lay typically 10% from the measured ones, and within 25% four times in five, though small ones can be far off."}, "notes": ["The gradients are for atoms at rest. Vzz is the tensor's principal value of largest size. A coupling is the size of eQVzz/h, for the isotope's tabulated quadrupole moment Q (Stone, IAEA, INDC(NDS)-0833, 2021). A site's number counts its element's sites in the structure's order.", "Spin–orbit coupling is left out, which can move the gradients at and beside In. In our tests it moved some heavy elements' by next to nothing, and Bi's in Bi₂Se₃ by over half.", "The remaining notes are on the crystal's structure and ground state.", "The gap in r²SCAN+rVV10 is typically 20 to 30% too narrow, by our tests."], "caution": "Some of these results are doubtful; see the notes after them.", "values": {"sites": {"In1": {"Vzz_1e21_V_per_m2": -0.63, "asymmetry": 0.4, "Vzz_axis": "along b", "isotope": "115In", "quadrupole_coupling_size_MHz": 11.7, "highest_NQR_line_MHz": 1.93}, "In2": {"Vzz_1e21_V_per_m2": -9.69, "asymmetry": 0.31, "Vzz_axis": "at 18° to its shortest bond (to S)", "isotope": "115In", "quadrupole_coupling_size_MHz": 181, "highest_NQR_line_MHz": 29.9}, "In3": {"Vzz_1e21_V_per_m2": 4.71, "asymmetry": 0.21, "Vzz_axis": "towards a neighbouring S", "isotope": "115In", "quadrupole_coupling_size_MHz": 87.9, "highest_NQR_line_MHz": 14.6}, "P1": {"Vzz_1e21_V_per_m2": 0.76, "asymmetry": 0.95}, "P2": {"Vzz_1e21_V_per_m2": -0.42, "asymmetry": 0.9}, "S1": {"Vzz_1e21_V_per_m2": -15.0, "asymmetry": 0.3, "isotope": "33S", "quadrupole_coupling_size_MHz": 25.1, "highest_NQR_line_MHz": 12.7}, "S2": {"Vzz_1e21_V_per_m2": -8.74, "asymmetry": 0.1, "isotope": "33S", "quadrupole_coupling_size_MHz": 14.7, "highest_NQR_line_MHz": 7.35}}}, "structure": {"cell": {"a": 4.084, "b": 12.206, "c": 5.789}, "sites": [["In", "1a", 0, 0, 0], ["In", "2g", 0, 0.3456, 0.0117], ["In", "2h", 0.5, 0.1722, 0.5046], ["P", "1c", 0.5, 0, 0.2577], ["P", "2g", 0, 0.174, 0.761], ["S", "1b", 0, 0.5, 0.7552], ["S", "2h", 0.5, 0.3451, 0.2736]], "relaxed_in": "r²SCAN+rVV10", "starting_structure": "a calculated one, made by putting other elements into a structure from the Materials Project or the Crystallography Open Database and relaxing it with the learned potential PET-OMat"}, "ground_state": {"method": "r²SCAN+rVV10", "program": "dft", "energy_above_hull_meV_per_atom": 42, "magnetic_order": "none"}, "notes_on_the_results": {"notes": ["By Löwdin's projections, In1's p orbital along the axis of Vzz holds 0.57 electrons, and the two across it 0.56 each on average; In2's p orbital along the axis of Vzz holds 0.54 electrons, and the two across it 0.50 each on average; In3's p orbital along the axis of Vzz holds 0.51 electrons, and the two across it 0.57 each on average. These counts move charge from anions to cations, so they compare only between sites with like neighbours, and to about 0.03 electron. In our tests an imbalance of under 0.2 electron followed the gradient poorly.", "Where the asymmetry is near 1, Vzz's sign and axis say little."]}, "run_times": {"this_property": ["r²SCAN+rVV10 single point with electric field gradients (11 atoms, 140 k-points): 26 s on 4 vCPUs (AMD EPYC).", "r²SCAN+rVV10 single point (11 atoms, 140 k-points): 38 s on 4 vCPUs (AMD EPYC).", "Together these used 4.3 vCPU-minutes."]}}